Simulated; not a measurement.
{"formula": "Ba2TiPoO6", "space_group": "Fm-3m", "property": "refractive index and optical absorption", "method": {"name": "r²SCAN by independent particles, moved to HSE06's gap, without excitons, local fields, phonons or spin–orbit coupling", "program": "dft", "known_error": "In our tests on 54 crystals with direct gaps over 1.2 eV, it missed the refractive index measured below the gap by 3% on average, while Abbe numbers were about a quarter too high, and absorption near the edge was often only half the measured."}, "notes": ["If p, d or f levels of Po form a band edge, spin–orbit coupling mixes them, which can brighten a weak or forbidden transition, though not one that parity forbids.", "The onsets share the error of HSE06's gap. In our tests on 25 oxides of early transition metals to which it gave 2 to 4 eV, HSE06 missed the measured gap, mostly an edge of absorption, by 0.4 eV on average, and was usually too wide.", "The remaining notes are on the crystal's structure and ground state.", "Nearly all the compounds of Po from which the hull is built are copies of like elements' compounds, so a missing competing phase is likelier than usual.", "Without spin–orbit coupling, the gap in r²SCAN of a compound of Pb, Bi or Po can be far wider than the real one, as it is in PbTe and Bi₂Te₃.", "With spin–orbit coupling a gap in r²SCAN is usually too narrow, so it needn't be nearer the real one than the gap without."], "caution": "Some of these results are doubtful; see the notes after them.", "values": {"refractive_index_at_long_wavelengths": 2.32, "electronic_permittivity": 5.38, "refractive_index_at_589_nm": 2.42, "abbe_number": 17, "onset_of_direct_absorption_at_1_per_μm_eV": 3.51, "onset_above_band_gap_eV": 0.14, "onset_of_direct_absorption_at_10_per_μm_eV": 4.5, "direct_absorption_at_589_nm_per_μm": 0, "efficiency_of_an_ideal_solar_cell_0.5_μm_thick_by_direct_absorption_percent": 1.4}, "structure": {"cell": {"a": 8.392}, "sites": [["Ba", "8c", 0.25, 0.25, 0.25], ["Ti", "4a", 0, 0, 0], ["Po", "4b", 0.5, 0.5, 0.5], ["O", "24e", 0.2352, 0, 0]], "relaxed_in": "r²SCAN", "starting_structure": "a guess, made by putting other elements into another crystal's structure, with its cell estimated from like compounds, by learned potentials and a fit to DFT's volumes"}, "ground_state": {"method": "r²SCAN", "program": "dft", "energy_above_hull_meV_per_atom": 18, "magnetic_order": "none"}, "notes_on_the_results": {"notes": ["Every transition is moved up by 0.90 eV, which makes the least direct gap 3.37 eV, as in HSE06. That is also its band gap.", "The transition across r²SCAN's least direct gap, at L, is weak: its Kane energy 2|p|²/m is 0.15 eV, as a mean over polarisations. The first transition at that point whose mean Kane energy is 1 eV or more lies 0.16 eV higher.", "Up to 10 eV, the mean ε₂, smoothed by 0.1 eV, has peaks of 1.4 at 4.0 eV, 9.6 at 5.3 eV, 9.0 at 5.8 eV and 5.3 at 7.6 eV.", "Spin–orbit coupling, which is left out, narrows the least direct gap by 0.82 eV, and may move the onsets by as much. The Abbe number would be lower, with the edge so near to blue light. A solar cell's efficiency could be far from this one."]}, "run_times": {"this_property": ["HSE06 single point with band energies (10 atoms, 4×4×4 k-mesh, bands at 1 k-point): 11 s on 16 vCPUs (Intel Xeon).", "r²SCAN single point with independent-particle optics, 2 runs (10 atoms, 5×5×5 k-mesh): 5 s (1 k-point for the optics, 31 empty bands) and 64 s (47 empty bands, k·p interpolation between the k-points) on 4 vCPUs (AMD EPYC).", "Together these used 7.5 vCPU-minutes."]}}